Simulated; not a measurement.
{"material": "amorphous Ga₃₇In₃₃Sn₃₀ oxide", "family": "amorphous oxide semiconductors", "design": {"base": "Ga", "second": "Sn", "second_percent": 30, "third": "In", "third_percent": 33, "fourth": null, "fourth_percent": 0}, "nominal_atomic_percent": {"Ga": 13.96, "In": 12.45, "O": 62.26, "Sn": 11.32}, "method": "One cell of this glass, which learned potentials quenched from the melt and DFT then relaxed. One cell's values scatter about the glass's. Springs kept the hot anions from pairing. So fast a quench leaves more disorder than a real glass has, and the composition may really crystallise or unmix. VASP then calculated the cells in r²SCAN+rVV10 at one k-point, without spin. A cell counts as relaxed if no force is over 0.15 eV/Å. A learned potential proposes how the ions follow a strain or a field, and directions in which it slides are pinned. That can leave one cell's modulus a fifth too high. The moduli are Voigt's averages, an upper bound. Neighbours are counted within 1.32 times the cation's usual distance to its three nearest anions, and their means are over the cations. The mean bond length averages each kind of bond's median. The formation energy is from the elements' crystals and molecules, whose runs had their own cutoff and k-meshes, with no correction. The electrons' responses are plain r²SCAN's. ε∞ is from our DFT code, by perturbation theory on a 3×3×3 mesh, with the cells as VASP had relaxed them. The ions' part of κ is VASP's, with Born charges from a finite field at one k-point. The spectrum is VASP's, of independent electrons on a 3×3×3 mesh, with the empty bands raised by HSE06's shift. Tauc's line is fitted where α is 30,000 to 200,000 per cm, and no gap is given where it ends well below the cells' lowest transitions. The index is at 633 nm, from our DFT code's ε∞, with that spectrum's dispersion.", "check_against_measurements": {"summary": "Against measurements on dense films and bulk glasses of oxides and oxynitrides, this method's mean error, and its root-mean-square error in a change, were: density 1% low and 5% (45 cases); Young's modulus 18% low and 21% (29 cases); index 1% high and 3% (34 cases); dielectric constant κ 3% low and 37% (76 cases); Tauc gap 13% low and 23% (31 cases, and 1 with no value). Over amorphous materials of all sorts, they were 1% high and 2% for 50 bond lengths, and 1% high and 13% for 53 coordination numbers. No formation energy or thermal conductivity was compared. Those cases had ε∞ from VASP's finite field at one k-point, so the index and κ with our DFT code's ε∞ haven't been compared with measurements.", "properties": {"density": {"bar": "met", "least_change_taken_as_resolved": "12%"}, "Young's modulus": {"bar": "missed, with an error in a change of 21% (23% among films), against a bar of 11% and 64% for predicting no change", "least_change_taken_as_resolved": "26%"}, "refractive index": {"bar": "missed, with an error in a change of 4.1% among films, against a bar of 3.5% and 19% for predicting no change", "least_change_taken_as_resolved": "7%"}, "dielectric constant κ": {"bar": "missed, with an error in a change of 37% (45% among films), against a bar of 15% and 90% for predicting no change", "least_change_taken_as_resolved": "57%"}, "mean bond length": {"bar": "missed, with an error in a change of 2.7% among films, against a bar of 2% and 22% for predicting no change", "least_change_taken_as_resolved": "4%"}, "mean coordination number": {"bar": "missed, with an error in a change of 13% (15% among films), against a bar of 10% and 69% for predicting no change", "least_change_taken_as_resolved": "17%"}}}, "atoms_in_the_cell": {"Ga": 13, "In": 13, "O": 61, "Sn": 11}, "density_g_per_cm3": 5.939, "youngs_modulus_gpa": 104.828, "mean_coordination": 5.135, "mean_bond_length_angstrom": 2.04, "formation_energy_ev_per_atom": -1.812, "static_dielectric_constant": 11.831, "refractive_index": 2.045, "bulk_modulus_gpa": 99.521, "shear_modulus_gpa": 39.574, "electronic_dielectric_constant": 3.979, "hse06_gap_between_levels_at_gamma_ev": 2.452, "failures": [], "structure_from_the_learned_potential": {"cubic_cell_side_angstrom": 10.962, "positions_angstrom": {"Ga": [[6.048, 5.775, 4.632], [2.703, 4.282, 7.425], [1.842, 5.739, 4.834], [6.624, 2.464, 1.087], [5.331, 2.172, 7.365], [2.992, 0.172, 6.235], [2.275, 5.731, 10.452], [10.873, 7.643, 6.414], [9.847, 3.684, 10.891], [9.125, 0.587, 6.097], [2.519, 8.719, 4.512], [8.269, 9.365, 1.879], [9.277, 1.373, 2.809]], "In": [[7.726, 6.48, 7.706], [5.397, 4.334, 9.564], [5.243, 9.54, 7.23], [7.817, 3.758, 5.983], [0.5, 1.549, 8.103], [3.925, 3.091, 4.408], [10.3, 7.334, 10.602], [4.31, 5.149, 1.664], [5.724, 10.417, 10.702], [5.175, 8.696, 2.923], [10.769, 4.811, 8.01], [7.812, 8.692, 5.328], [9.53, 4.994, 3.567]], "O": [[7.038, 0.061, 9.085], [0.21, 2.356, 0.421], [0.224, 8.129, 8.172], [1.384, 7.098, 0.268], [5.193, 7.071, 1.546], [8.167, 1.825, 7.021], [6.993, 8.454, 7.361], [9.145, 9.89, 6.783], [8.774, 4.73, 7.591], [5.28, 1.179, 0.706], [1.119, 3.278, 7.059], [3.646, 10.025, 3.673], [10.048, 2.847, 9.035], [0.276, 9.354, 10.669], [9.425, 0.016, 1.507], [2.892, 8.934, 9.811], [2.865, 2.391, 2.403], [9.012, 9.088, 3.657], [3.432, 9.304, 6.169], [4.105, 3.386, 8.171], [9.808, 3.592, 5.072], [1.825, 0.007, 1.228], [5.364, 8.878, 9.348], [6.666, 5.994, 9.517], [2.371, 4.615, 1.002], [9.564, 7.936, 1.517], [6.204, 7.593, 4.366], [4.869, 4.759, 3.583], [0.103, 6.309, 3.724], [9.601, 0.21, 9.371], [8.565, 0.728, 4.395], [0.046, 1.894, 3.18], [7.598, 4.861, 4.093], [3.205, 4.659, 5.747], [3.008, 7.001, 4.206], [5.913, 2.484, 5.603], [4.143, 5.935, 10.381], [6.703, 10.179, 2.726], [8.194, 2.638, 10.929], [7.538, 2.082, 2.631], [0.67, 8.704, 5.053], [10.255, 5.305, 10.071], [9.108, 7.197, 6.074], [0.781, 5.985, 6.391], [1.524, 10.776, 7.241], [7.061, 8.891, 0.451], [1.542, 8.711, 2.596], [5.695, 3.964, 0.653], [6.435, 10.346, 5.564], [4.9, 1.467, 3.4], [1.347, 0.54, 9.641], [10.798, 1.177, 6.14], [10.227, 4.265, 1.741], [8.715, 7.807, 9.32], [1.819, 5.082, 8.831], [6.353, 5.371, 6.42], [6.458, 2.737, 8.735], [4.44, 0.562, 7.391], [1.487, 4.062, 3.912], [2.539, 1.665, 5.243], [4.152, 9.67, 1.158]], "Sn": [[0.019, 0.358, 0.189], [0.627, 2.614, 5.075], [2.172, 8.966, 0.717], [1.126, 3.31, 1.988], [10.724, 8.168, 3.222], [8.388, 9.582, 8.598], [8.235, 1.828, 9.039], [3.608, 0.543, 2.124], [5.77, 7.384, 10.596], [1.39, 9.581, 8.786], [6.562, 0.771, 4.129]]}}, "structure_relaxed_by_dft": {"cubic_cell_side_angstrom": 10.938, "positions_angstrom": {"Ga": [[6.003, 5.754, 4.663], [2.698, 4.277, 7.403], [1.857, 5.739, 4.804], [6.588, 2.46, 1.085], [5.312, 2.15, 7.355], [2.981, 0.157, 6.201], [2.277, 5.73, 10.426], [10.839, 7.626, 6.41], [9.821, 3.682, 10.872], [9.118, 0.55, 6.081], [2.494, 8.713, 4.489], [8.243, 9.362, 1.864], [9.262, 1.389, 2.799]], "In": [[7.706, 6.453, 7.698], [5.384, 4.338, 9.527], [5.216, 9.489, 7.201], [7.801, 3.729, 5.981], [0.502, 1.54, 8.073], [3.922, 3.082, 4.401], [10.29, 7.326, 10.574], [4.3, 5.158, 1.671], [5.656, 10.396, 10.647], [5.149, 8.675, 2.951], [10.744, 4.804, 7.99], [7.789, 8.665, 5.324], [9.493, 5.005, 3.57]], "O": [[7.007, 0.075, 9.068], [0.225, 2.361, 0.414], [0.255, 8.07, 8.179], [1.394, 7.094, 0.291], [5.223, 7.062, 1.555], [8.172, 1.804, 7.007], [6.977, 8.425, 7.35], [9.144, 9.832, 6.79], [8.753, 4.701, 7.582], [5.23, 1.178, 0.689], [1.115, 3.273, 7.029], [3.622, 10.046, 3.687], [10.035, 2.841, 9.016], [0.279, 9.339, 10.648], [9.41, 0.024, 1.495], [2.908, 8.949, 9.808], [2.862, 2.398, 2.388], [8.978, 9.075, 3.654], [3.411, 9.246, 6.156], [4.082, 3.357, 8.165], [9.784, 3.578, 5.048], [1.823, 0.019, 1.23], [5.341, 8.837, 9.305], [6.693, 5.969, 9.53], [2.365, 4.623, 1.006], [9.529, 7.914, 1.508], [6.17, 7.578, 4.395], [4.861, 4.739, 3.576], [0.121, 6.295, 3.697], [9.584, 0.207, 9.353], [8.55, 0.727, 4.383], [0.065, 1.885, 3.169], [7.57, 4.864, 4.116], [3.229, 4.671, 5.731], [3.032, 7.0, 4.146], [5.908, 2.46, 5.592], [4.145, 5.951, 10.334], [6.672, 10.155, 2.718], [8.168, 2.631, 10.909], [7.517, 2.084, 2.623], [0.653, 8.694, 5.049], [10.244, 5.304, 10.054], [9.083, 7.149, 6.041], [0.792, 5.971, 6.364], [1.51, 10.727, 7.212], [7.064, 8.911, 0.401], [1.519, 8.719, 2.603], [5.66, 3.963, 0.644], [6.416, 10.322, 5.559], [4.899, 1.475, 3.378], [1.367, 0.548, 9.616], [10.791, 1.155, 6.109], [10.187, 4.246, 1.753], [8.709, 7.78, 9.289], [1.813, 5.079, 8.808], [6.307, 5.334, 6.456], [6.46, 2.751, 8.699], [4.425, 0.534, 7.374], [1.494, 4.059, 3.901], [2.535, 1.665, 5.226], [4.147, 9.635, 1.175]], "Sn": [[0.032, 0.37, 0.183], [0.625, 2.61, 5.057], [2.17, 8.956, 0.732], [1.127, 3.318, 1.981], [10.682, 8.151, 3.215], [8.347, 9.56, 8.601], [8.223, 1.83, 9.02], [3.605, 0.559, 2.111], [5.78, 7.371, 10.579], [1.4, 9.554, 8.767], [6.548, 0.773, 4.127]]}}, "run_times": ["r²SCAN response to a field in our DFT code, 4 runs (98 to 101 atoms): 25 to 30 s each on one H100."]}